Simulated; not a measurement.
{"formula": "La2NiCuGe4", "space_group": "Amm2", "property": "surface energy and work function", "of": {"face": "(1 1 3)", "terminations": ["Cu, with Ge at 0.45 Å beneath it as cut", "Ni, with Ge at 0.45 Å beneath it as cut"]}, "method": {"name": "r²SCAN on a slab", "program": "dft", "known_error": "In our r²SCAN tests, work functions were 0.2 eV too low on average and up to 0.7 (37 faces of 16 crystals), and five elements' mean surface energies within 21% of measurement; compounds' are untested."}, "notes": ["The slab has no spin, so any moment that Ni would take up at the face is left out.", "The surface stress is rough: in our test on one face of a metal, it went from 0.8 to 1.9 N/m with the mesh and the thickness.", "The slab's two sides differ, so its energy and stress are their means, and any pair of numbers is in the order of the terminations.", "The slab is bare and stoichiometric. A learned potential (PET-OMat) chose its cut and starting positions, from which r²SCAN relaxed it, with its middle held. A reconstruction may have been missed, and no other thickness was tried."], "values": {"mean_surface_energy_J_per_m2": 1.05, "work_function_eV": [3.71, 3.8], "mean_tensile_surface_stress_averaged_over_directions_N_per_m": 1.2, "outer_atoms_move_out_from_slab_middle_A": [{"Cu": -0.34}, {"Ni": -0.6}]}, "structure": {"cell": {"a": 4.252, "b": 4.345, "c": 17.043}, "sites": [["La", "2a", 0, 0, 0], ["La", "2b", 0.5, 0, 0.2154], ["Ni", "2a", 0, 0, 0.794], ["Cu", "2b", 0.5, 0, 0.432], ["Ge", "2a", 0, 0, 0.3569], ["Ge", "2a", 0, 0, 0.655], ["Ge", "2b", 0.5, 0, 0.572], ["Ge", "2b", 0.5, 0, 0.8578]], "relaxed_in": "r²SCAN", "starting_structure": "a calculated one from the Open Quantum Materials Database", "slab": {"atoms": 32, "thickness_A": 10.7, "surface_cell": {"a": 6.08, "b": 9.77, "gamma": 81.6}}}, "ground_state": {"method": "r²SCAN", "program": "dft", "energy_above_hull_meV_per_atom": 0, "magnetic_order": "none"}, "notes_on_the_results": {"notes": ["The cut breaks 17.0 La–Ge (3.21 to 3.42 Å), 3.4 Cu–Ge (2.48 to 2.51 Å), 3.4 La–Cu (3.25 Å), 3.4 La–Ni (3.32 Å), 3.4 Ni–Ge (2.39 to 2.42 Å) and 1.7 Ge–Ge (2.55 Å) bonds per nm², for the two new faces together."]}, "run_times": {"this_property": ["The learned potential PET-OMat, first guess at the structure, which DFT may not use (8 atoms): 8 s on 4 vCPUs (Intel Xeon).", "The learned potential PET-OMat, screening and relaxations of candidate slabs, 3 runs (at most 112 atoms): from 30 s (1 face) to 3.6 min (13 faces) on 16 vCPUs (AMD EPYC), summing to 5.0 min.", "r²SCAN relaxation in a fixed cell, 4 runs (cell with vacuum): from 57 s (32 atoms, 36 k-points, 7 steps) to 2.5 min (32 atoms, 24 k-points, 5 steps) on 16 vCPUs, summing to 6.3 min.", "r²SCAN single point, 8 runs: from 25 s (8 atoms, 1,456 k-points) to 85 s (32 atoms, 54 k-points, cell with vacuum) on 16 vCPUs, summing to 7.6 min.", "Together these used 5.0 vCPU-hours.", "These runs were for 4 cuts of its faces together."]}}